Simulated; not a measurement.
{"formula": "RbCdAsO4", "space_group": "P2_1/m", "property": "effective masses", "method": {"name": "r²SCAN without spin–orbit coupling or phonons, as the bare bands' conductivity masses, averaged over each edge's carriers at 300 K", "program": "The DFT code and BoltzTraP2 26.3.1", "known_error": "We have no test on bands as narrow as its holes', whose masses depend strongly on the functional, and whose real carriers often hop as small polarons, while in our tests the electrons' masses of 12 semiconductors were 8% off HSE06's."}, "notes": ["A carrier's mass is the harmonic mean over directions.", "The distance to the next band is the least at one k-point, among the states within 0.1 eV of the edge.", "Coordinates of k are in the reciprocal axes of the conventional cell.", "The remaining notes are on the crystal's structure and ground state.", "The gap in r²SCAN is typically 20 to 30% too narrow, by our tests."], "caution": "The crystal's structure or ground state is in some doubt; see the notes after the results.", "structure": {"cell": {"a": 5.687, "b": 5.871, "c": 7.439, "beta": 107.14}, "sites": [["Rb", "2e", 0.2072, 0.25, 0.4386], ["Cd", "2e", 0.2973, 0.25, 0.9616], ["As", "2e", 0.7531, 0.25, 0.8453], ["O", "2e", 0.926, 0.25, 0.6958], ["O", "2e", 0.9501, 0.25, 0.0639], ["O", "4f", 0.4483, 0.5262, 0.1859]], "relaxed_in": "r²SCAN", "starting_structure": "a calculated one from the Alexandria database"}, "values": {"electron_mass_mₑ": 0.43, "electron_masses_by_direction_mₑ": {"at 3° from a": 0.37, "along b": 0.4, "at 3° from the normal to the ab plane": 0.6}, "electron_density_of_states_mass_mₑ": 0.43, "effective_density_of_conduction_states_at_300_K_per_cm3": 7.2e+18, "conduction_bottom_at": "Γ", "distance_to_the_next_conduction_band_eV": 2.78, "hole_mass_mₑ": 11, "hole_masses_by_direction_mₑ": {"at 3° from a": 6.6, "along b": 10, "at 3° from the normal to the ab plane": 36}, "hole_density_of_states_mass_mₑ": 13, "effective_density_of_valence_states_at_300_K_per_cm3": 1.2e+21, "valence_top_at": "near k = (0, 0.19, 0.49)", "distance_to_the_next_valence_band_eV": 0.0}, "ground_state": {"method": "r²SCAN", "program": "dft", "energy_above_hull_meV_per_atom": 26, "magnetic_order": "none"}, "notes_on_the_results": {"notes": ["The remaining notes are on the crystal's structure and ground state.", "The crystal lies 26 meV per atom above another structure of this formula, one built by analogy with a form of RbNiAsO₄, in space group R-3."]}, "run_times": {"this_property": ["r²SCAN single point with band energies, 5 runs (14 atoms, 40 k-points): from 10 s (bands at 320 k-points) to 17 s (bands at 293 k-points) on 16 vCPUs, summing to 68 s.", "r²SCAN single point with band energies, 2 runs (14 atoms, 40 k-points): 7 s (bands at 26 k-points) and 9 s (bands at 1 k-point) on 4 vCPUs.", "BoltzTraP2, band interpolation and Boltzmann transport (14 atoms, 7 bands, 575 irreducible k-points): 34 s on 4 vCPUs (AMD EPYC).", "Together these used 21 vCPU-minutes."]}}